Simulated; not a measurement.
{"formula": "Ag2HgSnSe2S2", "space_group": "C2", "property": "Seebeck coefficient against doping and temperature", "of": {"carriers": "holes"}, "method": {"name": "Boltzmann equation at a constant relaxation time, on r²SCAN's bands with spin–orbit coupling and without rVV10", "program": "The DFT code and BoltzTraP2 26.3.1", "known_error": "In our tests on 18 doped crystals with gaps under 1 eV in r²SCAN, it missed 76 measured coefficients by 24 μV/K in the median, and nine in ten by under 100."}, "notes": ["BoltzTraP2 interpolated the bands from 409 k-points that symmetry leaves distinct, and misses further points near the edges by about 1 meV.", "The undoped values hang on the gap, and the coefficient above all on the assumption that electrons and holes have the same relaxation time. At 300 K they hold only for a perfect crystal, since a real one's defects can outnumber so few carriers.", "Each mass is that of one parabolic band with as many holes and the same conductivity or Seebeck coefficient. Those are of the holes alone, and count the undoped crystal's own among them.", "The values without an axis are for grains of all orientations side by side. In so low a symmetry the axes are the conductivity's principal ones, which are found anew at each doping and temperature.", "While one sign of carrier conducts, the coefficient depends on how the relaxation time changes with energy, and not on its length. The second set of values has scattering in proportion to the density of states, which in doped crystals missed measurements by more, nearly always falling short, and sometimes had the wrong sign.", "Doping only moves the Fermi level in the static crystal's bands, which is crude at 10²¹ per cm³. Phonon drag and polarons are left out, and whether the crystal can be so doped or so heated isn't calculated.", "The remaining notes are on the crystal's structure and ground state.", "r²SCAN+rVV10 puts Cu's and Ag's filled d levels too high, so such a compound's gap is typically 0.6 to 1.1 eV too narrow, and can close."], "caution": "Some of these results are doubtful; see the notes after them.", "values": {"net_doping_per_cm3": [1e+18, 1e+19, 1e+20, 1e+21], "seebeck_coefficient_microvolt_per_K": {"300 K": [497, 368, 188, 74], "600 K": [-104, 258, 287, 131], "900 K": [-88, -11, 302, 170]}, "seebeck_coefficient_with_scattering_by_density_of_states_microvolt_per_K": {"300 K": [-354, 215, 119, 14], "600 K": [-162, -247, -1, 53], "900 K": [-101, -128, -204, 44]}, "seebeck_coefficient_by_axis_microvolt_per_K": {"best conducting": {"300 K": [500, 365, 186, 66], "600 K": [-108, 259, 279, 137], "900 K": [-85, -9, 307, 175]}, "second": {"300 K": [490, 372, 192, 80], "600 K": [-100, 252, 294, 126], "900 K": [-84, -8, 297, 170]}, "third": {"300 K": [500, 368, 187, 76], "600 K": [-102, 266, 289, 129], "900 K": [-97, -18, 300, 163]}}, "conductivity_over_relaxation_time_1e18_per_ohm_m_s": {"300 K": [0.033, 0.31, 3.1, 27], "600 K": [0.44, 0.4, 2.8, 25], "900 K": [1.6, 1.3, 2.7, 22]}, "conductivity_over_relaxation_time_by_axis_1e18_per_ohm_m_s": {"best conducting": {"300 K": [0.038, 0.36, 3.5, 29], "600 K": [0.48, 0.44, 3.1, 27], "900 K": [1.7, 1.4, 2.8, 24]}, "second": {"300 K": [0.033, 0.3, 3.0, 29], "600 K": [0.48, 0.42, 2.9, 26], "900 K": [1.7, 1.4, 2.8, 23]}, "third": {"300 K": [0.028, 0.27, 2.6, 24], "600 K": [0.36, 0.35, 2.4, 22], "900 K": [1.4, 1.1, 2.3, 19]}}, "undoped_seebeck_coefficient_microvolt_per_K": {"300 K": -276, "600 K": -134, "900 K": -94}, "undoped_seebeck_coefficient_with_scattering_by_density_of_states_microvolt_per_K": {"300 K": -315, "600 K": -146, "900 K": -97}, "undoped_seebeck_coefficient_by_axis_microvolt_per_K": {"best conducting": {"300 K": -286, "600 K": -135, "900 K": -92}, "second": {"300 K": -275, "600 K": -130, "900 K": -90}, "third": {"300 K": -262, "600 K": -136, "900 K": -103}}, "undoped_conductivity_over_relaxation_time_1e18_per_ohm_m_s": {"300 K": 0.027, "600 K": 0.51, "900 K": 1.6}, "undoped_conductivity_over_relaxation_time_by_axis_1e18_per_ohm_m_s": {"best conducting": {"300 K": 0.03, "600 K": 0.56, "900 K": 1.8}, "second": {"300 K": 0.03, "600 K": 0.55, "900 K": 1.7}, "third": {"300 K": 0.02, "600 K": 0.42, "900 K": 1.4}}, "undoped_carriers_of_each_sign_per_cm3": {"300 K": 7.4e+16, "600 K": 1.9e+18, "900 K": 8e+18}, "fermi_level_below_the_valence_band_top_eV": {"300 K": [-0.09, -0.03, 0.05, 0.19], "600 K": [-0.21, -0.13, -0.01, 0.16], "900 K": [-0.29, -0.24, -0.09, 0.12]}, "conductivity_mass_in_electron_masses": {"300 K": [0.91, 0.91, 0.92, 1.0], "600 K": [0.99, 0.99, 1.0, 1.1], "900 K": [1.1, 1.1, 1.1, 1.3]}, "seebeck_mass_in_electron_masses": {"300 K": [1.7, 1.8, 1.9, 2.5], "600 K": [2.1, 2.1, 2.2, 2.5], "900 K": [2.3, 2.3, 2.3, 2.5]}, "highest_power_factor_over_relaxation_time_1e10_W_per_m_K2_s": {"300 K": 15, "600 K": 43, "900 K": 64}, "doping_at_that_power_factor_per_cm3": {"300 K": 1e+21, "600 K": 1e+21, "900 K": 1e+21}, "seebeck_coefficient_at_that_power_factor_microvolt_per_K": {"300 K": 74, "600 K": 131, "900 K": 170}, "with_a_coefficient_of_at_least_100_microvolt_per_K": {"highest_power_factor_over_relaxation_time_1e10_W_per_m_K2_s": {"300 K": 13}, "doping_at_that_power_factor_per_cm3": {"300 K": 4e+20}, "seebeck_coefficient_at_that_power_factor_microvolt_per_K": {"300 K": 101}}, "gap_of_these_bands_eV": 0.21}, "structure": {"cell": {"a": 13.379, "b": 5.81, "c": 5.873, "beta": 115.6}, "sites": [["Ag", "4c", 0.2463, 0, 0.2898], ["Hg", "2a", 0, 0.5577, 0], ["Sn", "2b", 0, 0.0416, 0.5], ["Se", "4c", 0.1335, 0.7855, 0.8565], ["S", "4c", 0.1155, 0.2673, 0.3618]], "relaxed_in": "r²SCAN+rVV10", "starting_structure": "a calculated one from the Open Quantum Materials Database"}, "ground_state": {"method": "r²SCAN+rVV10", "program": "dft", "energy_above_hull_meV_per_atom": 29, "magnetic_order": "none"}, "notes_on_the_results": {"notes": ["The undoped crystal's own electrons and holes change the coefficient by 10 μV/K or more up to 10¹⁸ per cm³ at 300 K, up to 10¹⁹ at 600 K and up to 10²⁰ at 900 K, and the second set's often at heavier doping and lower temperature too. Those values, of which some even have their sign reversed, hang on the gap, and on giving electrons and holes the same relaxation time. r²SCAN usually makes a gap too narrow. HSE06 gives these bands a gap of 0.74 eV.", "The bands have a gap of 0.21 eV, against a gap of 0.23 eV without spin–orbit coupling.", "Within 0.3 eV of their top, the valence bands have maxima at Γ (one valley), at a point near k = (0.08, 0, −0.01) (2 valleys, with one spin, 0.04 eV lower) and at Γ (one valley, 0.27 eV lower). Here k is in the reciprocal axes of the conventional cell. Valleys with a barrier of under 15 meV between them count as one. Where the coupling parts the spins, a valley that is named for a point may lie beside it.", "The highest power factor is sought among the dopings of 10¹⁷ to 10²¹ per cm³ that give the coefficient the carriers' own sign, and leave the Fermi level within 0.5 eV of the gap. At 300, 600 and 900 K it is still rising at one of those limits. At 300 K its coefficient is under 100 μV/K in size, so the carriers' own conduction of heat would leave a poor thermoelectric."]}, "run_times": {"this_property": ["r²SCAN single point, 2 runs (8 atoms): 10 s (48 k-points) and 22 s (200 k-points) on 4 vCPUs (AMD EPYC).", "r²SCAN single point with band energies (8 atoms, 128 k-points, bands at 194 k-points): 18 s on 16 vCPUs (AMD EPYC).", "r²SCAN single point with band energies, 2 runs (8 atoms, 128 k-points, bands at 5 k-points): 17 to 18 s each on 4 vCPUs (AMD EPYC).", "r²SCAN+SOC single point with band energies, 4 runs (8 atoms, 96 k-points): from 22 s (bands at 29 k-points) to 68 s (bands at 179 k-points) on 16 vCPUs (AMD EPYC), summing to 2.9 min.", "BoltzTraP2, band interpolation and Boltzmann transport (8 atoms, 10 bands, 409 irreducible k-points): 26 s on 4 vCPUs (AMD EPYC).", "BoltzTraP2, band interpolation and search for valleys (8 atoms, 10 bands, 409 irreducible k-points): 24 s on 4 vCPUs (AMD EPYC).", "Together these used 60 vCPU-minutes."]}}